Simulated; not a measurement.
{"formula": "Y2ZrO5", "space_group": "Pnma", "property": "Seebeck coefficient against doping and temperature", "of": {"carriers": "holes"}, "method": {"name": "Boltzmann equation at a constant relaxation time, on HSE06's bands with spin–orbit coupling, as our own script fitted them to its levels and r²SCAN's", "program": "The DFT code and BoltzTraP2 26.3.1", "known_error": "In our only tests with gaps over 1 eV in r²SCAN, on three oxides and TiCoSb, whose gaps reach 2.2 eV, it fell short of all 14 measured coefficients, typically by a third. Our checks add no k-points between the lines that a note describes, so a value can occasionally be off by several times what they show, above all where many bands cross near an edge, as in a supercell."}, "notes": ["Each mass is that of one parabolic band with as many holes and the same conductivity or Seebeck coefficient.", "The values without an axis are for grains of all orientations side by side.", "While one sign of carrier conducts, the coefficient depends on how the relaxation time changes with energy, and not on its length. The second set of values has scattering in proportion to the density of states, which in doped crystals missed measurements by more, nearly always falling short, and sometimes had the wrong sign.", "Doping only moves the Fermi level in the static crystal's bands, which is crude at 10²¹ per cm³. Phonon drag and polarons are left out, and whether the crystal can be so doped or so heated isn't calculated.", "The remaining notes are on the crystal's structure and ground state.", "The gap in r²SCAN is typically 20 to 30% too narrow, by our tests."], "values": {"net_doping_per_cm3": [1e+18, 1e+19, 1e+20, 1e+21], "seebeck_coefficient_microvolt_per_K": {"300 K": [533, 338, 172, 87], "600 K": [681, 484, 295, 144], "900 K": [755, 557, 362, 182]}, "seebeck_coefficient_with_scattering_by_density_of_states_microvolt_per_K": {"300 K": [449, 254, 86, 18], "600 K": [567, 369, 182, 48], "900 K": [645, 447, 253, 87]}, "seebeck_coefficient_by_axis_microvolt_per_K": {"a": {"300 K": [554, 360, 194, 92], "600 K": [699, 501, 310, 145], "900 K": [761, 562, 366, 180]}, "b": {"300 K": [548, 353, 184, 90], "600 K": [697, 500, 310, 157], "900 K": [771, 573, 377, 196]}, "c": {"300 K": [511, 316, 148, 76], "600 K": [651, 454, 267, 128], "900 K": [734, 536, 342, 170]}}, "conductivity_over_relaxation_time_1e18_per_ohm_m_s": {"300 K": [0.02, 0.2, 1.8, 13], "600 K": [0.015, 0.15, 1.4, 12], "900 K": [0.011, 0.11, 1.1, 9.6]}, "conductivity_over_relaxation_time_by_axis_1e18_per_ohm_m_s": {"a": {"300 K": [0.017, 0.17, 1.7, 16], "600 K": [0.015, 0.15, 1.5, 14], "900 K": [0.012, 0.12, 1.2, 11]}, "b": {"300 K": [0.015, 0.15, 1.4, 12], "600 K": [0.013, 0.13, 1.3, 11], "900 K": [0.011, 0.11, 1.0, 9.4]}, "c": {"300 K": [0.028, 0.27, 2.2, 12], "600 K": [0.016, 0.16, 1.5, 11], "900 K": [0.011, 0.11, 1.1, 8.4]}}, "fermi_level_below_the_valence_band_top_eV": {"300 K": [-0.09, -0.03, 0.04, 0.17], "600 K": [-0.26, -0.14, -0.02, 0.14], "900 K": [-0.47, -0.29, -0.11, 0.09]}, "conductivity_mass_in_electron_masses": {"300 K": [1.4, 1.4, 1.6, 2.1], "600 K": [1.9, 1.9, 2.0, 2.4], "900 K": [2.5, 2.5, 2.5, 2.9]}, "seebeck_mass_in_electron_masses": {"300 K": [1.4, 1.4, 1.6, 3.0], "600 K": [2.1, 2.2, 2.3, 2.9], "900 K": [2.5, 2.5, 2.6, 2.7]}, "highest_power_factor_over_relaxation_time_1e10_W_per_m_K2_s": {"300 K": 10, "600 K": 24, "900 K": 32}, "doping_at_that_power_factor_per_cm3": {"300 K": 1e+21, "600 K": 1e+21, "900 K": 1e+21}, "seebeck_coefficient_at_that_power_factor_microvolt_per_K": {"300 K": 87, "600 K": 144, "900 K": 182}, "with_a_coefficient_of_at_least_100_microvolt_per_K": {"highest_power_factor_over_relaxation_time_1e10_W_per_m_K2_s": {"300 K": 8.7}, "doping_at_that_power_factor_per_cm3": {"300 K": 6e+20}, "seebeck_coefficient_at_that_power_factor_microvolt_per_K": {"300 K": 101}}, "gap_of_these_bands_eV": 4.69}, "structure": {"cell": {"a": 9.63, "b": 6.559, "c": 5.972}, "sites": [["Y", "8d", 0.1747, 0.0015, 0.0176], ["Zr", "4c", 0.0055, 0.25, 0.5611], ["O", "4c", 0.004, 0.25, 0.9421], ["O", "4c", 0.1843, 0.25, 0.3331], ["O", "4c", 0.2926, 0.25, 0.8117], ["O", "8d", 0.0949, 0.5283, 0.6538]], "relaxed_in": "r²SCAN", "starting_structure": "a calculated one from the Alexandria database"}, "ground_state": {"method": "r²SCAN", "program": "dft", "energy_above_hull_meV_per_atom": 30, "magnetic_order": "none"}, "notes_on_the_results": {"notes": ["The bands are r²SCAN's, corrected by a fit to HSE06's own levels at 36 k-points. Near the edges the fit misses a point that is left out of it by about 2 meV, on average.", "The bands have a gap of 4.69 eV, against a gap of 3.69 eV in r²SCAN with spin–orbit coupling.", "Within 0.3 eV of their top, the valence bands have maxima at Γ (one valley) and at Γ (one valley, 0.16 eV lower).", "The sums count the calculated bands' states within 1.2 eV of the band edges, with BoltzTraP2's limit on the Fermi function's argument (fd._FD_XMAX) set to 60. For the second set, our script finds the mean squared velocity at each energy in bins of 0.005 meV, on up to eight randomly shifted k-meshes.", "BoltzTraP2 interpolated the bands from 468 k-points that symmetry leaves distinct, and misses further points near the edges by about 1 meV. The crystal's lattice planes lie up to 9.6 Å apart, so each k-point near a band edge was put on a line of 16 across the zone, at right angles to those planes. As a check, the sums were repeated with lines of half as many, and with a Fourier series that is smoother from one line to the next, each time with other random shifts. That changes the given tables of Seebeck coefficients and conductivities by 4% or less, with a coefficient's size taken as at least 86 μV/K and at most 500.", "The highest power factor is sought among the dopings of 10¹⁷ to 10²¹ per cm³ that give the coefficient the carriers' own sign, and leave the Fermi level within 0.5 eV of the gap. At 300, 600 and 900 K it is still rising at one of those limits. At 300 K its coefficient is under 100 μV/K in size, so the carriers' own conduction of heat would leave a poor thermoelectric."]}, "run_times": {"this_property": ["r²SCAN+SOC single point with band energies, 5 runs (32 atoms, 24 k-points): from 20 s (bands at 6 k-points) to 46 s (bands at 40 k-points) on 16 vCPUs (AMD EPYC), summing to 2.9 min.", "Gaussian-process model of a hybrid's correction to the bands, 3 runs: 1 to 2 s each on 4 vCPUs (Intel Xeon), summing to 5 s.", "HSE06+SOC single point with band energies, 5 runs (32 atoms, 12 k-points, bands at 6 k-points, light settings): 92 s to 1.9 min each on 32 vCPUs (AMD EPYC), summing to 8.3 min.", "r²SCAN+SOC single point with band energies, 7 runs (32 atoms, 24 k-points, bands at 53 k-points): 56 s to 3.4 min each on 16 vCPUs (Intel Xeon), summing to 16 min.", "BoltzTraP2, band interpolation and Boltzmann transport, 3 runs (32 atoms, 19 bands): from 20 s to 30 s (both of those: 468 irreducible k-points) on 4 vCPUs (AMD EPYC), summing to 79 s.", "BoltzTraP2, band interpolation and search for valleys (32 atoms, 19 bands, 103 irreducible k-points): 3 s on 4 vCPUs (AMD EPYC).", "Together these used 9.6 vCPU-hours."]}}